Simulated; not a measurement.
{"formula": "Cs2NaLuI6", "space_group": "Fm-3m", "property": "relaxed structure and formation energy", "method": {"name": "r²SCAN+rVV10", "program": "our DFT code"}, "notes": ["A learned potential took the relaxation's first steps, and DFT finished it. No distortion of lower symmetry was looked for, except any that an order of spins or orbitals brings, so the crystal may be unstable against one.", "The values with spin–orbit coupling rest on a further run, with no atom moved. All the others leave it out. In our tests on six compounds, our DFT code and VASP differed by 0.01 eV per atom on average in the coupling's effect on the formation energy.", "The hull is built from a list of measured and predicted phases of these elements, in the same method. Most of those were relaxed by a learned potential and then loosely by DFT, which in a few left the potential's cell as it was.", "The formation energy is relative to bcc Cs, bcc Na, hcp Lu (ferromagnetic in r²SCAN+rVV10, unlike the real metal; the moments lower that metal by about 25 meV per Lu atom) and solid I₂.", "Our list of phases has no other structure of this formula, so none was compared.", "The gap of a halide in r²SCAN+rVV10 is typically 25 to 35% too narrow, by our tests.", "With spin–orbit coupling a gap in r²SCAN+rVV10 is usually too narrow, so it needn't be nearer the real one than the gap without."], "values": {"formation_energy_eV_per_atom": -1.651, "energy_above_hull_meV_per_atom": 11, "cohesive_energy_eV_per_atom": 3.25, "band_gap_eV": 3.79, "gap_is_direct": true, "least_direct_gap_eV": 3.79, "density_g_per_cm3": 4.69, "volume_Å3_per_atom": 43.37, "magnetic_order": "none", "formation_energy_with_spin_orbit_eV_per_atom": -1.634, "band_gap_with_spin_orbit_eV": 3.54, "least_direct_gap_with_spin_orbit_eV": 3.54, "dimensions_of_bonding": 3, "is_polar": false, "nearest_neighbours_Å": {"Lu–I": 2.94, "Na–I": 3.06, "Cs–I": 4.25}, "neighbours": {"Cs": "12 I at 4.25 Å [CsI₁₂ cuboctahedron]", "Na": "6 I at 3.06 Å [NaI₆ octahedron]", "Lu": "6 I at 2.94 Å [LuI₆ octahedron]", "I": "1 Lu at 2.94 Å, 1 Na at 3.06 Å and 4 Cs at 4.25 Å"}, "lowest_mixture_of_other_formulas": [{"formula": "Cs3Lu2I9", "space_group": "P6_3/mmc", "share_of_atoms": 0.467, "formation_energy_eV_per_atom": -1.687, "structure_is_by_analogy": true}, {"formula": "Cs3LuI6", "space_group": "P4_2/m", "share_of_atoms": 0.333, "formation_energy_eV_per_atom": -1.738, "structure_is_by_analogy": true}, {"formula": "NaI", "space_group": "Fm-3m", "share_of_atoms": 0.2, "formation_energy_eV_per_atom": -1.472, "structure_is_from": "the Materials Project"}], "energy_above_that_mixture_meV_per_atom": 11}, "structure": {"cell": {"a": 12.016}, "sites": [["Cs", "8c", 0.25, 0.25, 0.25], ["Na", "4a", 0, 0, 0], ["Lu", "4b", 0.5, 0.5, 0.5], ["I", "24e", 0.255, 0, 0]], "relaxed_in": "r²SCAN+rVV10", "before_relaxation": {"source": "a guess, made by putting other elements into another crystal's structure, and relaxing or resizing it with learned potentials", "space_group": "Fm-3m", "cell": {"a": 12.132}, "sites": [["Cs", "8c", 0.25, 0.25, 0.25], ["Na", "4a", 0, 0, 0], ["Lu", "4b", 0.5, 0.5, 0.5], ["I", "24e", 0.2557, 0, 0]]}}, "notes_on_the_results": {"notes": ["Through its 6 I, Na shares corners with 6 Lu. Through its 6 I, Lu shares corners with 6 Na. That count leaves out Cs.", "The relaxed crystal is itself among the listed phases, one built by analogy with a form of Cs₂NaYI₆.", "No moments survive from a start with parallel spins.", "The band gap is direct, at Γ."], "on_the_method": {"known_error": "On compounds with a large volume per atom in our tests, it missed measured formation enthalpies by 0.06 eV per atom and volumes by 1.7% on average. Its competing phases and elements may have used any of our builds. Put on one zero, their energies agreed within 0.13 meV per atom in nine of ten, but about one magnetic run in fifty ended in another state."}}, "run_times": {"relaxation_and_ground_state": ["The learned potential PET-MAD, first guess at the structure, which DFT may not use (10 atoms): 7 s on 4 vCPUs (Intel Xeon).", "Our DFT code, r²SCAN+rVV10 single point, 2 runs (10 atoms): 5 s (16 k-points) and 8 s (3×3×3 k-mesh, spin-polarised) on 4 vCPUs (AMD EPYC).", "Our DFT code, r²SCAN+rVV10 relaxation (10 atoms, 3×3×3 k-mesh, 5 steps): 13 s on 4 vCPUs (AMD EPYC).", "Our DFT code, r²SCAN+rVV10 relaxation (10 atoms, 5×5×5 k-mesh, 2 steps): 5 s on 16 vCPUs (AMD EPYC).", "Our DFT code, r²SCAN+rVV10 single point with band energies, 2 runs (10 atoms, 3×3×3 k-mesh): 7 s (bands at 2 k-points) and 14 s (bands at 22 k-points) on 4 vCPUs (AMD EPYC).", "Our DFT code, r²SCAN+rVV10+SOC single point with band energies, 2 runs (10 atoms, 16 k-points): 5 s (with a search for the band edges over many further k-points) and 12 s (bands at 6 k-points) on 16 vCPUs.", "Together these used 9.5 vCPU-minutes."]}}